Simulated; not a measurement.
{"formula": "K3PrY2Te6", "space_group": "C2/m", "property": "effective masses", "method": {"name": "r²SCAN+rVV10 without spin–orbit coupling or phonons, as the bare bands' conductivity masses, averaged over each edge's carriers at 300 K", "program": "Our DFT code and BoltzTraP2 26.3.1", "known_error": "We have no test with 4f electrons in the core, and in our tests against HSE06 with spin–orbit coupling, r²SCAN's mean masses were 8% off for the electrons of 12 semiconductors and 13% off for the holes of nine, which were mostly too light."}, "notes": ["A carrier's mass is the harmonic mean over directions.", "The distance to the next band is the least at one k-point, among the states within 0.1 eV of the edge.", "Spin–orbit coupling on its heavy atoms can change the masses markedly.", "Real 4f levels, which are left out, can lie within the gap, and then take the place of a band edge.", "Coordinates of k are in the reciprocal axes of the conventional cell.", "The remaining notes are on the crystal's structure and ground state.", "Pr is calculated as trivalent, with its 4f electrons held in the core, so their moment and levels are left out. Its PAW file is pslibrary's, regenerated with an added f projector that was set by agreement with VASP.", "The gap in r²SCAN+rVV10 is typically 20 to 30% too narrow, by our tests.", "With spin–orbit coupling a gap in r²SCAN+rVV10 is usually too narrow, so it needn't be nearer the real one than the gap without.", "The ground state's values with spin–orbit coupling are our DFT code's without it, plus the changes that VASP finds in r²SCAN, since our DFT code can't add it with our PAW files that hold 4f electrons in the core."], "caution": "The crystal's structure or ground state is in some doubt; see the notes after the results.", "values": {"electron_mass_mₑ": 0.5, "electron_masses_by_direction_mₑ": {"along b": 0.43, "along a": 0.43, "normal to the ab plane": 0.74}, "electron_density_of_states_mass_mₑ": 1.4, "effective_density_of_conduction_states_at_300_K_per_cm3": 4e+19, "conduction_bottom_at": "zone-boundary point k = (0, 1, 0)", "distance_to_the_next_conduction_band_eV": 0.22, "hole_mass_mₑ": 0.55, "hole_masses_by_direction_mₑ": {"along a": 0.4, "along b": 0.4, "normal to the ab plane": 2.2}, "hole_density_of_states_mass_mₑ": 1.0, "effective_density_of_valence_states_at_300_K_per_cm3": 2.5e+19, "valence_top_at": "Γ", "distance_to_the_next_valence_band_eV": 0.0}, "structure": {"cell": {"a": 7.821, "b": 13.547, "c": 8.517, "beta": 107.85}, "sites": [["K", "2a", 0, 0, 0], ["K", "4g", 0, 0.3363, 0], ["Pr", "2d", 0, 0.5, 0.5], ["Y", "4h", 0, 0.1671, 0.5], ["Te", "4i", 0.229, 0, 0.7138], ["Te", "8j", 0.2428, 0.3289, 0.7149]], "relaxed_in": "r²SCAN+rVV10", "starting_structure": "a calculated one from the Alexandria database"}, "ground_state": {"method": "r²SCAN+rVV10", "program": "our DFT code", "energy_above_hull_meV_per_atom": 3, "magnetic_order_without_4f_moments": "none"}, "notes_on_the_results": {"notes": ["Two bands meet at the valence top, to within 5 meV.", "The remaining notes are on the crystal's structure and ground state.", "The ground state's band edges weren't searched for again with spin–orbit coupling, so its gap with that may be too wide."]}, "run_times": {"this_property": ["Our DFT code, r²SCAN+rVV10 single point with band energies, 6 runs (12 atoms, 3×3×3 k-mesh): from 13 s (bands at 320 k-points) to 38 s (bands at 261 k-points) on 16 vCPUs, summing to 2.3 min.", "BoltzTraP2, band interpolation and Boltzmann transport (12 atoms, 6 bands, 730 irreducible k-points): 24 s on 4 vCPUs (AMD EPYC).", "Together these used 39 vCPU-minutes."]}}